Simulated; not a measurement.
{"formula": "K3HS2O8", "space_group": "C2/c", "property": "elastic stiffness", "method": {"name": "r²SCAN, from the stresses under strains of about 1% with the atoms relaxed, at 0 K", "program": "dft", "known_error": "In our tests of r²SCAN on semiconductors and insulators without moments, the bulk modulus was typically 6% from the measured one (167 crystals), and the shear modulus 4%, mostly too high (57)."}, "notes": ["The constants are the independent ones, in Voigt's notation, with x along a and y in the plane of a and b.", "The first three moduli are a polycrystal's, as Hill's means of Reuss's and Voigt's bounds, and they give the sound speeds and the Debye temperature. The hydrostatic bulk modulus is a single crystal's, in the limit of zero pressure. The minimum conductivity is Cahill's estimate of what vibrations alone would carry in the same solid fully disordered, at high temperature, and isn't the crystal's.", "An elastically stable crystal can still have unstable vibrations.", "The remaining notes are on the crystal's structure and ground state.", "The gap in r²SCAN is typically 20 to 30% too narrow, by our tests."], "values": {"bulk_modulus_GPa": 29.2, "shear_modulus_GPa": 15.0, "young_modulus_GPa": 38.3, "poisson_ratio": 0.28, "elastically_stable": true, "elastic_constants_GPa": {"C11": 50.5, "C12": 14.5, "C13": 18.3, "C22": 48.0, "C23": 23.4, "C33": 54.7, "C44": 19.0, "C55": 16.4, "C66": 12.2, "C15": 0.3, "C25": 6.3, "C35": -2.0, "C46": 6.0}, "density_g_per_cm3": 2.62, "hydrostatic_bulk_modulus_GPa": 28.9, "bulk_modulus_bounds_GPa": [28.9, 29.5], "shear_modulus_bounds_GPa": [13.9, 16.0], "universal_anisotropy_index": 0.76, "bulk_over_shear_modulus": 1.95, "young_moduli_along_x_y_z_GPa": [43.2, 34.0, 39.1], "linear_compressibilities_along_x_y_z_per_TPa": [13.0, 13.6, 7.93], "longitudinal_sound_speed_km_per_s": 4.33, "transverse_sound_speed_km_per_s": 2.39, "mean_sound_speed_km_per_s": 2.66, "debye_temperature_K": 329, "minimum_lattice_thermal_conductivity_W_per_m_K": 0.87}, "measured": ["Measured: density 2.59 g/cm³ (monoclinic)."], "structure": {"cell": {"a": 14.623, "b": 5.679, "c": 9.739, "beta": 103.14}, "sites": [["K", "4e", 0, 0.2488, 0.25], ["K", "8f", 0.1927, 0.2703, 0.6522], ["H", "4a", 0, 0, 0], ["S", "8f", 0.1162, 0.2246, 0.963], ["O", "8f", 0.0094, 0.1816, 0.94], ["O", "8f", 0.1288, 0.4445, 0.8915], ["O", "8f", 0.1531, 0.2389, 0.1165], ["O", "8f", 0.1548, 0.0204, 0.9026]], "relaxed_in": "r²SCAN", "starting_structure": "a measured one, of the deuterated compound, from the Crystallography Open Database"}, "ground_state": {"method": "r²SCAN", "program": "dft", "energy_above_hull_meV_per_atom": 0, "magnetic_order": "none"}, "run_times": {"this_property": ["r²SCAN relaxation in a fixed cell for the elastic constants, 9 runs (28 atoms, 50 k-points): from 14 s (4 steps) to 31 s (6 steps) on 16 vCPUs (AMD EPYC), summing to 3.7 min."]}}